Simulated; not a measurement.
{"material": "amorphous Zr₇₃Si₁₅Cu₁₂", "family": "amorphous metals", "design": {"base": "Zr", "second": "Si", "second_percent": 15, "third": "Cu", "third_percent": 12, "fourth": null, "fourth_percent": 0}, "nominal_atomic_percent": {"Cu": 12.0, "Si": 15.0, "Zr": 73.0}, "method": "One cell of this glass, which learned potentials quenched from the melt and DFT then relaxed. One cell's values scatter about the glass's. So fast a quench leaves more disorder than a real glass has, and the composition may really crystallise or unmix. VASP then calculated the cells in r²SCAN at one k-point, without spin. A cell counts as relaxed if no force is over 0.15 eV/Å. For the moduli, our DFT code relaxed the atoms of this cell further, to a tolerance of 0.01 eV/Å, in r²SCAN at one k-point, at VASP's volume and with spin treated as in VASP. Atoms moved by up to 0.26 Å, so the moduli are of a slightly different structure from the other values'. Our DFT code then relaxed the atoms again under each of six strains, at ±1%. A cell gives no moduli if an atom then moves by over 0.15 Å. One k-point is coarse for a metal, so a finer mesh could move the moduli either way. The moduli are Voigt's averages, an upper bound. Neighbours are counted within the mean of their solid-angle shells, and their means are over the atoms. The mean bond length averages each kind of bond's median. The formation energy is from the elements' crystals and molecules, whose runs had their own cutoff and k-meshes, with no correction.", "check_against_measurements": {"summary": "Against measurements on amorphous metals, this method's mean error, and its root-mean-square error in a change, were: density 3% high and 9% (31 cases); Young's modulus 9% low and 17% (58 cases, and 2 with no value). Over amorphous materials of all sorts, they were 1% high and 2% for 50 bond lengths, and 1% high and 13% for 53 coordination numbers. No formation energy or thermal conductivity was compared. Magnetisations were compared almost only for alloys rich in Fe, Co and Ni. The spins start parallel, so a dilute alloy can keep a moment here and really be no ferromagnet, as Co₄₅Y₅₅ did, with 0.12 T. Moduli for which DFT relaxed the atoms under strain, as here, weren't compared with measurements. In those that were, a learned potential proposed how the atoms shift, which relaxes them less fully, and so gives stiffer values. So this record's method is probably further below measured moduli, on average, than that comparison shows.", "properties": {"density": {"bar": "missed, with an error in a change of 9%, against a bar of 5.5% and 80% for predicting no change", "least_change_taken_as_resolved": "10%"}, "Young's modulus": {"bar": "unchecked", "least_change_taken_as_resolved": "22%"}}}, "atoms_in_the_cell": {"Cu": 12, "Si": 15, "Zr": 73}, "density_g_per_cm3": 6.394, "youngs_modulus_gpa": 72.933, "mean_coordination": 12.28, "mean_bond_length_angstrom": 3.08, "formation_energy_ev_per_atom": -0.251, "bulk_modulus_gpa": 105.355, "shear_modulus_gpa": 26.337, "failures": [], "structure_from_the_learned_potential": {"cubic_cell_side_angstrom": 12.683, "positions_angstrom": {"Cu": [[2.679, 3.058, 1.662], [8.353, 9.266, 4.075], [11.9, 7.342, 7.878], [10.89, 6.714, 11.721], [5.634, 5.724, 12.504], [5.989, 9.127, 5.195], [0.09, 5.468, 0.031], [3.649, 11.823, 12.479], [7.264, 2.242, 8.814], [9.62, 8.84, 11.31], [9.952, 7.07, 9.415], [5.8, 11.714, 4.103]], "Si": [[1.218, 10.698, 0.785], [1.727, 7.426, 11.092], [2.595, 6.71, 5.597], [6.147, 1.957, 1.05], [2.865, 0.741, 10.702], [11.748, 2.686, 10.248], [9.901, 0.351, 4.496], [5.109, 3.429, 4.867], [10.154, 10.954, 9.661], [1.647, 1.374, 3.365], [7.875, 6.468, 8.481], [0.613, 0.551, 7.33], [3.426, 9.635, 8.555], [4.952, 7.034, 1.66], [3.954, 12.116, 5.469]], "Zr": [[7.755, 12.205, 8.626], [10.066, 5.595, 7.017], [4.446, 7.799, 10.532], [8.593, 1.027, 0.526], [9.762, 8.819, 1.341], [3.727, 4.644, 7.09], [5.92, 11.918, 1.219], [3.222, 9.45, 5.817], [7.305, 1.528, 3.587], [5.693, 10.563, 7.348], [1.72, 0.649, 0.638], [10.5, 5.905, 1.663], [0.063, 3.322, 2.024], [12.222, 1.822, 5.022], [10.067, 2.367, 2.734], [1.195, 11.737, 5.148], [9.852, 9.158, 7.363], [6.69, 8.532, 12.579], [8.018, 4.085, 1.375], [8.933, 2.118, 6.379], [7.725, 7.292, 5.849], [7.58, 6.936, 2.558], [1.59, 2.764, 8.736], [0.131, 8.179, 0.382], [7.177, 3.204, 11.364], [0.043, 9.478, 2.953], [5.913, 0.604, 11.149], [0.571, 5.011, 6.514], [7.592, 8.964, 9.526], [8.21, 11.13, 11.827], [5.153, 6.299, 4.594], [2.8, 8.012, 3.129], [9.286, 4.136, 9.39], [3.101, 11.202, 2.819], [4.158, 2.901, 12.193], [0.093, 0.099, 9.987], [8.014, 11.468, 5.623], [12.051, 12.487, 2.595], [11.534, 1.259, 12.681], [8.86, 11.472, 2.432], [1.897, 7.419, 8.278], [6.81, 4.334, 7.057], [8.293, 6.3, 11.548], [5.864, 5.283, 9.847], [9.609, 1.015, 10.205], [10.337, 3.838, 12.214], [0.271, 8.271, 5.713], [5.114, 7.416, 7.603], [1.923, 10.313, 10.784], [11.4, 11.036, 12.365], [10.698, 12.317, 7.201], [7.82, 4.578, 4.28], [10.969, 4.549, 4.41], [2.913, 5.08, 10.188], [11.968, 8.762, 10.088], [4.592, 2.429, 9.108], [5.838, 1.164, 6.414], [5.877, 9.395, 2.669], [1.241, 3.1, 11.745], [4.316, 1.322, 3.188], [3.101, 12.325, 8.124], [10.404, 7.49, 4.351], [5.208, 10.583, 10.584], [10.867, 10.508, 4.81], [12.381, 5.377, 9.834], [11.458, 2.75, 7.669], [3.513, 9.062, 0.417], [2.733, 1.917, 5.978], [0.477, 6.303, 3.128], [2.704, 5.75, 0.686], [5.244, 4.301, 2.224], [2.557, 4.251, 4.081], [0.584, 10.382, 7.879]]}}, "structure_relaxed_by_dft": {"cubic_cell_side_angstrom": 12.676, "positions_angstrom": {"Cu": [[2.75, 3.396, 1.665], [8.401, 9.195, 4.022], [11.891, 7.313, 7.742], [10.932, 6.749, 11.693], [5.868, 5.645, 12.56], [6.036, 9.113, 5.201], [0.108, 5.57, 12.619], [3.289, 11.816, 11.837], [7.307, 2.212, 8.722], [9.544, 8.792, 11.273], [9.923, 7.025, 9.384], [5.751, 11.664, 4.163]], "Si": [[1.045, 11.22, 0.503], [1.333, 7.162, 10.969], [2.621, 6.715, 5.637], [5.986, 1.912, 1.063], [2.869, 1.174, 10.699], [11.767, 2.499, 10.328], [9.845, 0.291, 4.447], [5.081, 3.558, 4.941], [10.148, 10.964, 9.674], [1.677, 1.368, 3.537], [7.867, 6.434, 8.512], [0.613, 0.522, 7.444], [3.441, 9.57, 8.59], [4.918, 7.177, 1.375], [3.918, 12.132, 5.585]], "Zr": [[7.764, 12.253, 8.609], [10.018, 5.493, 7.003], [4.171, 7.583, 10.827], [8.531, 0.96, 0.564], [9.806, 8.675, 1.279], [3.731, 4.74, 7.18], [5.638, 11.912, 1.142], [3.315, 9.443, 5.835], [7.346, 1.328, 3.501], [5.687, 10.585, 7.352], [2.48, 0.934, 0.863], [10.54, 5.716, 1.608], [0.077, 3.279, 2.113], [12.156, 1.727, 5.068], [10.119, 2.296, 2.677], [1.188, 11.706, 5.247], [9.889, 9.16, 7.28], [6.771, 8.553, 12.468], [7.976, 3.898, 1.424], [8.961, 2.106, 6.345], [7.778, 7.24, 5.841], [7.577, 6.879, 2.428], [1.61, 2.717, 8.778], [0.225, 8.391, 0.372], [7.199, 3.101, 11.284], [0.155, 9.61, 2.867], [5.697, 0.564, 11.043], [0.577, 5.012, 6.468], [7.682, 9.041, 9.41], [8.079, 11.158, 11.817], [5.254, 6.364, 4.665], [2.884, 7.897, 3.144], [9.267, 4.083, 9.441], [3.018, 11.301, 2.911], [4.288, 3.21, 12.047], [0.242, 12.64, 10.18], [8.059, 11.372, 5.67], [12.169, 12.539, 2.596], [11.732, 1.062, 0.053], [8.806, 11.349, 2.401], [1.875, 7.394, 8.285], [6.804, 4.369, 7.069], [8.376, 6.233, 11.635], [5.812, 5.265, 9.833], [9.555, 0.972, 10.333], [10.37, 3.705, 12.282], [0.352, 8.319, 5.606], [5.262, 7.501, 7.793], [1.796, 9.917, 10.724], [11.108, 10.942, 12.429], [10.676, 12.32, 7.206], [7.847, 4.524, 4.293], [11.029, 4.572, 4.363], [2.736, 5.037, 10.151], [11.875, 8.723, 10.002], [4.667, 2.442, 8.967], [5.878, 1.197, 6.338], [5.837, 9.421, 2.632], [1.183, 3.132, 11.906], [4.342, 1.401, 3.407], [3.104, 12.314, 8.319], [10.414, 7.498, 4.323], [5.236, 10.403, 10.587], [10.942, 10.509, 4.782], [12.232, 5.263, 9.653], [11.472, 2.777, 7.739], [3.398, 9.412, 0.554], [2.743, 1.942, 6.116], [0.435, 6.386, 2.97], [2.655, 5.876, 0.596], [5.229, 4.415, 2.282], [2.514, 4.294, 4.113], [0.555, 10.365, 7.905]]}}, "run_times": ["tight r²SCAN relaxation in our DFT code, 6 runs (100 atoms): 40 to 196 s each on 16 vCPUs (AMD EPYC, Intel Xeon).", "r²SCAN relaxations in our DFT code at a strain of each sign, 18 runs (100 atoms): 67 to 338 s each on 16 vCPUs (AMD EPYC, Intel Xeon)."]}